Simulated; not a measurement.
{"molecule": "Al(EtCp)", "what": "How (ethylcyclopentadienyl)aluminium ionises, takes up an electron and breaks into ions, in the gas", "formula": "C7H9Al", "ligands": {"EtCp": "ethylcyclopentadienyl"}, "about": "Each species is calculated as one molecule in vacuum, in its lowest form found. Molecules are chosen to fill series, and some have never been made.", "series": ["The ions of M(EtCp), in the gas", "The ions of AlX, in the gas", "The ions of Al(EtCp)Meₙ, in the gas", "Ions by the loss of EtCp from M(EtCp), in the gas", "Ions by the loss of X from AlX, in the gas", "Ions by the loss of EtCp from Al(EtCp)Meₙ, in the gas"], "method": {"program": "PySCF 2.15.1, with density fitting. Our own code converges most of its orbitals, by direct minimisation, moves the atoms, and does some of its sums in a faster order.", "structures": "Relaxed in ωB97X-D3(BJ) and def2-TZVP (def2-SVP on C and H past 12 atoms), with core potentials beyond Kr, and with diffuse s and p functions for an anion. Differences of its forces gave the harmonic vibrations. Hirshfeld's charges and spins rest on spherical, spin-restricted Hartree–Fock atoms in their ground configurations, with fractional fillings.", "search": "A neutral's shapes, conformers and spins were searched with the learned potential OrbMol-v2, and then with DFT. Each ion was relaxed in its likely spins, first in def2-SVP, from the neutral's structure, from forms that the potential proposed and, with up to 8 atoms, from stretched and bent ones. It's the lowest form that any start reached, even if its bonds changed. Other isomers weren't searched for, and may lie lower.", "energies": "Differences of single points on those structures, with all electrons and scalar relativity (X2C), in x2c-TZVPPall with diffuse s, p and d functions (on H, x2c-TZVPall with a diffuse s). Each electronic state is the lowest found in ωB97X-D3(BJ), and the other methods start from it. Open shells are unrestricted, and so is a singlet where that was found to lower it. The main method is ωB97M-V, whose VV10 term is added after convergence, and B2GP-PLYP is a double hybrid. Each species has the spin that is lowest in ωB97M-V, unless all three other functionals put another lower. PBE0, and r²SCAN more so, tend to spread a hole or an extra electron too widely, which makes such ions too stable. An anion counts only if it holds its electron, in ωB97M-V and at its own structure, since the energy of one that doesn't depends on the basis.", "CCSD(T)": "On BHandHLYP's determinant of the same state, in x2c-QZVPPall with diffuse s to f functions (on H, x2c-TZVPPall with diffuse s and p). The empty orbitals are cut to the natural ones with fillings over about 10⁻⁴, and MP2 adds the rest. The valence is correlated, with the outer core of groups 1 to 12 and the filled d shell of groups 13 and 14. It isn't extrapolated to a complete basis.", "shared_terms": "Every method's value includes the same spin–orbit shift, from two-component X2C with Boettger's screening, in a split-valence basis, with 30% exact and 70% non-collinear Slater exchange, whose spin part is scaled where a transition metal's spin would otherwise change. In tests that scaling itself lowered a state by up to 0.14 eV (2% of an ionisation energy), and which states had it isn't recorded. The shift can also miss much of a degenerate level's lowering, which matters most in small radicals of heavy metals. Adiabatic values and thresholds are for 0 K, with the same unscaled zero-point energies. Vertical ones have none. An affinity is positive where the anion lies below the neutral.", "neutrals_whose_search_was_refined_in_PBE0-D3(BJ)_in_dft": ["EtCp"]}, "checks_against_measurements": ["On 58 measured vertical ionisation energies of main-group molecules (all closed-shell, and mostly halides, hydrides and organics), ωB97M-V is off by a mean of 0.14 eV (1.3%), which passes the limit of 3% that was set beforehand, as do its trends. It had no case like this one, so this counts as unchecked.", "On 34 measured adiabatic ionisation energies of main-group molecules (mostly small hydrides, halides and alkyls, and none of Ga, In, Sn or Zn), ωB97M-V is off by a mean of 0.16 eV (1.6%), which passes the limit of 3% that was set beforehand, as do its trends. It had no case like this one, so this counts as unchecked.", "On 16 measured thresholds of dissociative ionisation (of halomethanes, three hydrides and three carbonyls), ωB97M-V is off by a mean of 0.25 eV (2.1%), which passes the limit of 3% that was set beforehand, as do its trends. It had no case like this one, so this counts as unchecked.", "Vertical affinities and the other thresholds have no check of their own."], "check_of_the_search": "120 of these molecules, of up to 25 atoms, were drawn at random and calculated again from other starts, with twice the search. Of 63 main-group ones, 59 kept their ionisation energies and adiabatic affinity within 0.05 eV (about 0.5% of an ionisation energy), and in 1 a value changed by over 0.2 eV or only one search found the ion. Of 57 with a transition metal, 54 kept their ionisation energies and adiabatic affinity within 0.05 eV (about 0.5% of an ionisation energy), and in none a value changed by over 0.2 eV or only one search found the ion.", "check_in_a_second_code": "Psi4 1.11 repeated ωB97M-V's single points for 56 small molecules drawn at random, from its own first guess and with no search for the electronic state. Of 99 adiabatic ionisation energies and affinities, 88 agree within 0.02 eV (about 0.2% of an ionisation energy, or 1% of an affinity), and 9 differ by over 0.1 eV. In 8 of those Psi4's total energies are the higher, as they would be if it stopped in a higher state. The median difference is 0.3 meV. ", "doubts": ["Some of these results are doubtful; see the notes after them."], "ionisation": {"vertical_ionisation_energy": {"eV": {"ωB97M-V": 7.83, "PBE0-D3(BJ)": 7.64, "r²SCAN-D4": 7.5, "B2GP-PLYP-D3(BJ)": 7.7, "CCSD(T)": 7.79}, "agreement": "They agree on its sign, and span 0.33 eV (4% of ωB97M-V's).", "of_which_eV": {"spin–orbit": 0.0}}, "adiabatic_ionisation_energy": {"eV": {"ωB97M-V": 7.5, "PBE0-D3(BJ)": 7.27, "r²SCAN-D4": 7.15, "B2GP-PLYP-D3(BJ)": 7.37, "CCSD(T)": 7.46}, "agreement": "They agree on its sign, and span 0.35 eV (5% of ωB97M-V's).", "of_which_eV": {"zero-point": 0.02, "spin–orbit": 0.0}}, "the_ion's_relaxation_from_the_neutral's_structure_in_ωB97M-V_eV": -0.36, "the_orbital_that_is_emptied_in_ωB97M-V": {"percent_on": {"Al 3s": 73, "Al 3p": 16, "C 2p": 8}, "rms_radius_Å": 1.8, "without_that_electron_it_is_a": "doublet"}}, "attachment": {"notes": ["At the neutral's structure, Al(EtCp)⁻ isn't bound in these calculations, so no vertical affinity is given.", "The lowest form found of Al(EtCp)⁻ doesn't hold its electron in ωB97M-V."]}, "breaking": {"a_threshold_is": "The least energy that an electron has to bring, for two parts at rest in their lowest forms. An ion can appear later than that, since no barrier or rate of breaking is calculated, and attachment happens only at the molecule's resonances, which aren't calculated either. A negative threshold means that the step gives out energy. To break a bond into neutrals or an ion pair, an electron usually has to excite the molecule first, which can take several eV more than the energy given. Only the breaks that are listed were calculated, and another, such as one within a ligand or the loss of H2 or HX, may need less.", "breaks": [{"parts": [{"species": "Al", "name": "aluminium atom", "spins": {"Al": "doublet", "Al⁺": "singlet", "Al⁻": "triplet"}, "in_ωB97M-V_eV": {"adiabatic ionisation energy": 5.66, "adiabatic electron affinity": 0.32}}, {"species": "EtCp", "name": "ethylcyclopentadienyl radical", "spins": {"EtCp": "doublet", "EtCp⁺": "triplet", "EtCp⁻": "singlet"}, "in_ωB97M-V_eV": {"adiabatic ionisation energy": 7.92, "adiabatic electron affinity": 1.67}}], "thresholds": [{"bond dissociation energy at 0 K": "Al(EtCp) → Al + EtCp", "eV": {"ωB97M-V": 4.02, "PBE0-D3(BJ)": 3.88, "r²SCAN-D4": 3.8, "B2GP-PLYP-D3(BJ)": 3.93, "CCSD(T)": 3.95}, "agreement": "They agree on its sign, and span 0.22 eV (5% of ωB97M-V's).", "of_which_eV": {"zero-point": -0.12, "spin–orbit": -0.01}}, {"dissociative ionisation": "e⁻ + Al(EtCp) → Al⁺ + EtCp + 2 e⁻", "eV": {"ωB97M-V": 9.68, "PBE0-D3(BJ)": 9.97, "r²SCAN-D4": 9.96, "B2GP-PLYP-D3(BJ)": 9.81, "CCSD(T)": 9.92}, "agreement": "They agree on its sign, and span 0.29 eV (3% of ωB97M-V's).", "of_which_eV": {"zero-point": -0.12, "spin–orbit": 0.0}, "dissociation_energy_of_Al(EtCp)⁺_into_these_in_ωB97M-V_eV": 2.18}, {"dissociative ionisation": "e⁻ + Al(EtCp) → Al + EtCp⁺ + 2 e⁻", "eV": {"ωB97M-V": 11.94, "PBE0-D3(BJ)": 11.7, "r²SCAN-D4": 11.56, "B2GP-PLYP-D3(BJ)": 11.74, "CCSD(T)": 11.96}, "agreement": "They agree on its sign, and span 0.40 eV (3% of ωB97M-V's).", "of_which_eV": {"zero-point": -0.1, "spin–orbit": -0.01}, "dissociation_energy_of_Al(EtCp)⁺_into_these_in_ωB97M-V_eV": 4.44}, {"dissociative attachment": "e⁻ + Al(EtCp) → Al⁻ + EtCp", "eV": {"ωB97M-V": 3.7, "PBE0-D3(BJ)": 3.38, "r²SCAN-D4": 3.22, "B2GP-PLYP-D3(BJ)": 3.63, "CCSD(T)": 3.52}, "agreement": "They agree on its sign, and span 0.48 eV (13% of ωB97M-V's).", "of_which_eV": {"zero-point": -0.12, "spin–orbit": 0.0}}, {"dissociative attachment": "e⁻ + Al(EtCp) → Al + EtCp⁻", "eV": {"ωB97M-V": 2.35, "PBE0-D3(BJ)": 2.27, "r²SCAN-D4": 2.23, "B2GP-PLYP-D3(BJ)": 2.2, "CCSD(T)": 2.22}, "agreement": "They agree on its sign, and span 0.15 eV (6% of ωB97M-V's).", "of_which_eV": {"zero-point": -0.15, "spin–orbit": -0.01}}, {"ion pair": "e⁻ + Al(EtCp) → Al⁺ + EtCp⁻ + e⁻", "eV": {"ωB97M-V": 8.01, "PBE0-D3(BJ)": 8.36, "r²SCAN-D4": 8.39, "B2GP-PLYP-D3(BJ)": 8.08, "CCSD(T)": 8.19}, "agreement": "They agree on its sign, and span 0.38 eV (5% of ωB97M-V's).", "of_which_eV": {"zero-point": -0.15, "spin–orbit": 0.0}}]}], "notes": ["In ωB97M-V the lowest dissociative ionisation here is e⁻ + Al(EtCp) → Al⁺ + EtCp + 2 e⁻, at 9.68 eV. It's the lowest in the other methods too.", "In ωB97M-V the lowest dissociative attachment here is e⁻ + Al(EtCp) → Al + EtCp⁻, at 2.35 eV. It's the lowest in the other methods too."]}, "structures": [{"species": "Al(EtCp)", "spin": "singlet", "spins_relaxed": ["singlet", "triplet"], "starts_relaxed": {"by the learned potential": 38, "by DFT": 3}, "in_ωB97X-D3(BJ)": {"parts": [{"part": "Al", "count": 1, "Hirshfeld_charge_e": 0.07}, {"part": "EtCp", "count": 1, "distances_Å": {"Al–C": [2.316, 2.316, 2.317, 2.32, 2.332]}, "Hirshfeld_charge_e": -0.07}], "zero_point_energy_eV": 3.85, "atoms_Å": "Al 0.000 0.000 0.000; C -0.292 0.703 2.187; C 0.799 1.440 1.651; C 2.229 1.431 2.132; C 2.678 0.108 2.752; C 0.289 2.224 0.580; C -1.107 1.984 0.467; C -1.466 1.041 1.460; H -0.240 -0.008 3.012; H 2.887 1.691 1.286; H 2.352 2.242 2.871; H 2.572 -0.723 2.035; H 3.734 0.158 3.060; H 2.085 -0.142 3.645; H 0.878 2.892 -0.049; H -1.776 2.426 -0.272; H -2.462 0.630 1.626"}}, {"species": "Al(EtCp)⁺", "spin": "doublet", "⟨S²⟩_in_ωB97M-V": 0.75, "starts_relaxed": {"by the learned potential": 18, "by DFT": 3}, "in_ωB97X-D3(BJ)": {"parts": [{"part": "Al", "count": 1, "Hirshfeld_charge_e": 0.6, "Hirshfeld_spin": 0.86}, {"part": "EtCp", "count": 1, "distances_Å": {"Al–C": [2.122, 2.127, 2.132, 2.134, 2.15]}, "Hirshfeld_charge_e": 0.4, "Hirshfeld_spin": 0.14}], "zero_point_energy_eV": 3.872, "atoms_Å": "Al 0.000 0.000 0.000; C -0.291 0.698 1.983; C 0.838 1.382 1.418; C 2.249 1.381 1.946; C 2.745 0.008 2.403; C 0.364 2.080 0.258; C -1.047 1.855 0.129; C -1.452 1.003 1.197; H -0.277 0.068 2.873; H 2.915 1.798 1.175; H 2.278 2.091 2.790; H 2.749 -0.716 1.569; H 3.774 0.077 2.781; H 2.126 -0.405 3.214; H 0.977 2.693 -0.405; H -1.692 2.256 -0.655; H -2.463 0.634 1.379"}}], "notes_on_the_results": {"doubts": ["The methods disagree on the spin of EtCp⁺: the singlet is lower in ωB97M-V, by up to 0.08 eV. The relaxed EtCp⁺ is taken as the triplet in every method."]}, "run_times": ["search over shapes, conformers and spins, with the learned potential OrbMol-v2 (17 atoms): 45 s on 4 vCPUs (AMD EPYC).", "ωB97X-D3(BJ) relaxations of a neutral species, with its vibrations, and its single points in four functionals and with spin–orbit coupling, and its ions at that structure, its Hartree–Fock orbitals and its dipole in small fields, in PySCF, 2 runs (16 to 17 atoms): 772 to 939 s each on 8 vCPUs (AMD EPYC).", "CCSD(T) in a quadruple-zeta basis, in PySCF, 9 runs (16 to 17 atoms): 254 to 6,288 s each on 16 vCPUs (AMD EPYC, Intel Xeon).", "search over the ions' shapes, conformers and spins, with the learned potential OrbMol-v2, 2 runs (16 to 17 atoms): 59 to 136 s each on 4 vCPUs (AMD EPYC).", "ωB97X-D3(BJ) relaxations of a cation, with its vibrations, and its single points in four functionals and with spin–orbit coupling, in PySCF, 2 runs (16 to 17 atoms): 622 to 624 s each on 8 vCPUs (AMD EPYC).", "ωB97X-D3(BJ) relaxations of an anion, in PySCF (17 atoms): 1,567 s on 8 vCPUs (AMD EPYC).", "ωB97X-D3(BJ) relaxations of a neutral species, with its vibrations, and its single points in four functionals and with spin–orbit coupling, and its ions at that structure, its Hartree–Fock orbitals and its dipole in small fields, in PySCF (1 atoms): 32 s on 4 vCPUs (AMD EPYC).", "CCSD(T) in a quadruple-zeta basis, in PySCF, 3 runs (1 atoms): 8 to 24 s each on 4 vCPUs (AMD EPYC).", "ωB97X-D3(BJ) relaxations of a cation, with its vibrations, and its single points in four functionals and with spin–orbit coupling, in PySCF (1 atoms): 9 s on 4 vCPUs (AMD EPYC).", "ωB97X-D3(BJ) relaxations of an anion, with its vibrations, and its single points in four functionals and with spin–orbit coupling, in PySCF (1 atoms): 21 s on 4 vCPUs (AMD EPYC).", "ωB97X-D3(BJ) relaxations of an anion, with its vibrations, and its single points in four functionals and with spin–orbit coupling, in PySCF (16 atoms): 391 s on 8 vCPUs (Intel Xeon)."]}